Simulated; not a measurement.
{"formula": "SrLa6Te8", "space_group": "Fm-3m", "property": "orbital make-up of the electronic states", "method": {"name": "r²SCAN+rVV10, with Löwdin's projections of the states", "program": "our DFT code", "known_error": "In our tests on 61 crystals, our DFT code and VASP agreed within 0.05 eV on a centre and 1 point on a share nine times in ten, but another choice of orbitals often changes a share by 10 to 60% of itself, and typically moves a centre by 0.1 eV, or by 0.3 for an early metal's d and 0.7 for a metal's p."}, "notes": ["Our DFT code projects the states on free atoms' orbitals, made orthogonal by Löwdin's method, and our own script averages over energy, so counts and shares are approximate.", "A shell's centre is the mean energy of the middle 80% of its filled states, over all its element's atoms, and its marks are the means around their 10% and 90% points. Its count includes its share of the bonds, so a formally empty shell has one too.", "Energies are from the Fermi level, and states are counted down to −12 eV, or −17 for La 5d, Te 5s and Te 5p. A shell may have gaps between its marks, so its centre is a mean and needn't be a level. Weight in a distant band can pull a mark far out, and the centre too.", "Densities of states are of both spins, and are converged to about 5%, except beside narrow peaks and in dips. Those at the Fermi level are averaged over about 0.1 eV, so beside a steep edge they take in its tail.", "The rest of the states lies in shells that aren't named, such as most elements' outer s, or in no orbital, as between the atoms. Most metals' empty p shells aren't projected on, so their neighbours' counts and shares take in part of that weight.", "The empty d shell of Sr is projected on for the shares, and not for the counts.", "The d shells of Sr and La are wide enough to take in part of the neighbours' states, so their weight in the filled states and at the Fermi level can be too high.", "The f shell of La is empty in the free atom, so its count is mixed in from other states, and its weight in the filled states and at the Fermi level depends much on the projection.", "These states are calculated without spin–orbit coupling, which would split Te 5p."], "values": {"filled_shells": {"La 5d": {"electrons_per_atom": 2.1, "centre_eV": null, "lower_mark_eV": null, "upper_mark_eV": -0.3}, "La 4f": {"electrons_per_atom": 0.2, "centre_eV": -2.32, "lower_mark_eV": -4.3, "upper_mark_eV": -0.1}, "Te 5s": {"electrons_per_atom": 1.6, "centre_eV": -11.79, "lower_mark_eV": -12.3, "upper_mark_eV": -11.5}, "Te 5p": {"electrons_per_atom": 4.5, "centre_eV": -3.48, "lower_mark_eV": -4.5, "upper_mark_eV": -2.5}}, "states_at_the_fermi_level_per_eV_per_atom": 0.35, "mean_states_per_eV_per_atom_in_ranges_from_the_fermi_level": {"−1.5 to 0 eV": 0.18, "−0.3 to 0 eV": 0.33, "0 to 0.3 eV": 0.39, "0 to 1.5 eV": 2.72}, "shares_at_the_fermi_level_percent": {"La 5d": 70, "La 4f": 16, "Te 5p": 7, "Sr 4d": 2, "the rest": 5}, "states_at_the_fermi_level_per_eV_per_atom_of_its_element": {"Sr 4d": 0.1, "La 5d": 0.6, "La 4f": 0.13, "Te 5s": 0.002, "Te 5p": 0.045}}, "structure": {"cell": {"a": 12.909}, "sites": [["Sr", "4a", 0, 0, 0], ["La", "24d", 0, 0.25, 0.25], ["Te", "8c", 0.25, 0.25, 0.25], ["Te", "24e", 0.256, 0, 0]], "relaxed_in": "r²SCAN+rVV10", "starting_structure": "a calculated one from the Alexandria database"}, "ground_state": {"method": "r²SCAN+rVV10", "program": "our DFT code", "energy_above_hull_meV_per_atom": 16, "magnetic_order": "none"}, "notes_on_the_results": {"notes": ["Part of La 5d lies far down, among the s bands, which pull its lower mark down to −8.6 eV, and can pull its centre too, which comes out at −3.19 eV, so neither is given as a value.", "Within 1.5 eV of the Fermi level the density of states, per eV and atom and averaged over about 0.1 eV, is highest (12.59) at +1.45 eV. Unaveraged, it is under 0.002, as in a gap or a very light band, from about −2.02 to −1.12 eV."]}, "run_times": {"this_property": ["Our DFT code, r²SCAN+rVV10 single point with density of states, 2 runs (15 atoms, 5×5×5 k-mesh, 9×9×9 k-mesh for the density of states): 29 to 30 s each on 16 vCPUs (AMD EPYC).", "Of these, the runs added for the analysis of the shells (methods run: r²SCAN+rVV10) used 7.7 vCPU-minutes.", "Of these, the runs added for the analysis of the Fermi level (methods run: r²SCAN+rVV10) used 8.0 vCPU-minutes.", "A calculation may also rest on runs that weren't added for it."]}}